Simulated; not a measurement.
{"formula": "Pd2Te", "space_group": "I4/mmm", "property": "plasma frequency and Fermi velocity", "method": {"name": "r²SCAN", "program": "The DFT code and BoltzTraP2 26.3.1", "known_error": "In our tests on 28 metals, its plasma frequencies missed the measured ones by 13% in the median and were mostly too high, most of all in the magnets Fe and FeSn, at 1.7 and 2.6 times the measured."}, "notes": ["BoltzTraP2 interpolated the bands from 330 irreducible k-points. The sums over the Fermi surface are at 300 K, without spin–orbit coupling. The plasma frequency is Drude's, unscreened. All electrons are taken to have one mean free path λ, which isn't calculated. Correlations that make electrons heavier are left out."], "structure": {"cell": {"a": 3.617, "c": 8.199}, "sites": [["Pd", "4e", 0, 0, 0.3295], ["Te", "2a", 0, 0, 0]], "relaxed_in": "r²SCAN", "starting_structure": "a calculated one from the Alexandria database"}, "values": {"plasma_frequency_eV": 6.69, "rms_fermi_velocity_1e5_m_per_s": 8.04, "resistivity_times_mean_free_path_1e-16_ohm_m2": 8.97, "lowest_plasma_frequency_eV": 6.51, "highest_plasma_frequency_eV": 7.04, "resistivity_times_mean_free_path_along_best_axis_1e-16_ohm_m2": 8.09, "resistivity_times_mean_free_path_along_worst_axis_1e-16_ohm_m2": 9.48}, "ground_state": {"method": "r²SCAN", "program": "dft", "energy_above_hull_meV_per_atom": 106, "magnetic_order": "none"}, "notes_on_the_results": {"notes": ["The plasma frequency is 6.51 eV in the ab plane and 7.04 along c, with a root mean square of 6.69. On their own k-mesh, these sums have 0.47 states per eV and atom at the Fermi level.", "The resistivity times λ is 9.48 × 10⁻¹⁶ Ω m² in the ab plane and 8.09 along c, with a harmonic mean of 8.97.", "The remaining notes are on the crystal's structure and ground state.", "Another structure of this formula, one from Alexandria in space group Pnma, lies 76 meV per atom below the crystal."]}, "run_times": {"this_property": ["r²SCAN single point with band energies, 3 runs (3 atoms, 864 k-points): from 7 s (bands at 153 k-points) to 11 s (bands at 320 k-points) on 4 vCPUs (AMD EPYC), summing to 28 s.", "BoltzTraP2, band interpolation and Boltzmann transport, 2 runs (3 atoms, 3 bands): 10 s (153 irreducible k-points) and 10 s (330 irreducible k-points) on 4 vCPUs (AMD EPYC).", "Together these used 3.2 vCPU-minutes."]}}